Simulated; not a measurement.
{"formula": "Sc6Mn2Zn", "space_group": "Immm", "property": "electric field gradients and quadrupole couplings", "method": {"name": "r²SCAN", "program": "dft", "known_error": "In our tests on 74 crystals, none a known magnet or with a U, 83 quadrupole couplings lay typically 10% from the measured ones, but small ones can be far off, and in four salts with nearly degenerate d orbitals Fe's Mössbauer splittings were mostly 1.6 to 3 times too large."}, "notes": ["The gradients are for atoms at rest. Vzz is the tensor's principal value of largest size. A coupling is the size of eQVzz/h, for the isotope's tabulated quadrupole moment Q (Stone, IAEA, INDC(NDS)-0833, 2021). A site's number counts its element's sites in the structure's order.", "The gradients are those of the magnetic state, whose order, uneven filling of the orbitals or slight distortion can give a site a gradient or an asymmetry that the structure's symmetry forbids. Where it makes a site's atoms differ, the largest is given. An NQR line leaves out the hyperfine field of that order, which would split it.", "The remaining notes are on the crystal's structure and ground state.", "r²SCAN can give a metal moments that are too large, or that the real one lacks, and can choose the wrong order."], "caution": "Some of these results are doubtful; see the notes after them.", "structure": {"cell": {"a": 8.852, "b": 9.251, "c": 9.234}, "sites": [["Sc", "8l", 0, 0.2142, 0.1747], ["Sc", "8m", 0.3045, 0, 0.2504], ["Sc", "8n", 0.3229, 0.2706, 0], ["Mn", "4e", 0.1454, 0, 0], ["Mn", "4i", 0, 0, 0.3664], ["Zn", "2b", 0, 0.5, 0.5], ["Zn", "2d", 0.5, 0, 0.5]], "relaxed_in": "r²SCAN", "starting_structure": "a calculated one from the Alexandria database"}, "values": {"sites": {"Sc1": {"Vzz_1e21_V_per_m2": 0.58, "asymmetry": 0.58, "Vzz_axis": "along a", "isotope": "45Sc", "quadrupole_coupling_size_MHz": 3.11, "highest_NQR_line_MHz": 0.642}, "Sc2": {"Vzz_1e21_V_per_m2": -2.34, "asymmetry": 0.7, "Vzz_axis": "at 51° to its shortest bond (to Mn)", "isotope": "45Sc", "quadrupole_coupling_size_MHz": 12.5, "highest_NQR_line_MHz": 2.54}, "Sc3": {"Vzz_1e21_V_per_m2": -3.33, "asymmetry": 0.29, "Vzz_axis": "towards a neighbouring Mn", "isotope": "45Sc", "quadrupole_coupling_size_MHz": 17.7, "highest_NQR_line_MHz": 3.76}, "Mn1": {"Vzz_1e21_V_per_m2": 5.05, "asymmetry": 0.43, "isotope": "55Mn", "quadrupole_coupling_size_MHz": 40.3, "highest_NQR_line_MHz": 11.7}, "Mn2": {"Vzz_1e21_V_per_m2": 2.09, "asymmetry": 0.64, "isotope": "55Mn", "quadrupole_coupling_size_MHz": 16.7, "highest_NQR_line_MHz": 4.68}, "Zn1": {"Vzz_1e21_V_per_m2": 0.86, "asymmetry": 0.24, "isotope": "67Zn", "quadrupole_coupling_size_MHz": 2.53, "highest_NQR_line_MHz": 0.75}, "Zn2": {"Vzz_1e21_V_per_m2": -5.07, "asymmetry": 0.93, "isotope": "67Zn", "quadrupole_coupling_size_MHz": 15.0, "highest_NQR_line_MHz": 4.01}}}, "ground_state": {"method": "r²SCAN", "program": "dft", "energy_above_hull_meV_per_atom": 77, "magnetic_order": "ferromagnetic"}, "notes_on_the_results": {"notes": ["At Mn1, Mn2, Zn1 and Zn2, a coarser mesh of k-points may change the gradient by up to a quarter, or by 0.04 × 10²¹ V/m² where it is small.", "Where the asymmetry is near 1, Vzz's sign and axis say little."]}, "run_times": {"this_property": ["r²SCAN single point with electric field gradients, 2 runs (18 atoms, spin-polarised): 78 s (256 k-points) and 1.8 min (500 k-points) on 16 vCPUs (Intel Xeon)."]}}